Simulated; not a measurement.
{"formula": "TlCu3S2", "space_group": "C2/m", "property": "relaxed structure and formation energy", "method": {"name": "r²SCAN", "program": "our DFT code", "known_error": "On compounds other than oxides and halides in our tests, it missed measured formation enthalpies by 0.06 eV per atom and volumes by 1.6% on average. Its competing phases and elements may have used any of our builds. Put on one zero, their energies agreed within 0.13 meV per atom in nine of ten, but about one magnetic run in fifty ended in another state."}, "notes": ["A learned potential took the relaxation's first steps, and DFT finished it. No distortion of lower symmetry was looked for, except any that an order of spins or orbitals brings, so the crystal may be unstable against one.", "The values with spin–orbit coupling rest on a further run, with no atom moved. All the others leave it out. In our tests on six compounds, our DFT code and VASP differed by 0.01 eV per atom on average in the coupling's effect on the formation energy.", "The hull is built from a list of measured and predicted phases of these elements, in the same method. Most of those were relaxed by a learned potential and then loosely by DFT, which in a few left the potential's cell as it was.", "In our tests the cohesive energies of 22 transition metals missed by 0.4 eV per atom on average, and a compound carries its elements' errors in proportion.", "Without spin–orbit coupling, which lowers free atoms of Tl, Pb, Bi and Po, the cohesive energy is too high.", "A label such as Cu1 counts that element's sites, in the structure's order.", "The formation energy is relative to hcp Tl, fcc Cu and orthorhombic S₈.", "r²SCAN puts Cu's and Ag's filled d levels too high, so such a compound's gap is typically 0.6 to 1.1 eV too narrow, and can close.", "With spin–orbit coupling a gap in r²SCAN is usually too narrow, so it needn't be nearer the real one than the gap without."], "caution": "Some of these results are doubtful; see the notes after them.", "values": {"formation_energy_eV_per_atom": -0.29, "energy_above_hull_meV_per_atom": 9, "cohesive_energy_eV_per_atom": 3.57, "band_gap_eV": 0.55, "gap_is_direct": false, "least_direct_gap_eV": 0.7, "density_g_per_cm3": 7.07, "volume_Å3_per_atom": 17.99, "magnetic_order": "none", "formation_energy_with_spin_orbit_eV_per_atom": -0.265, "band_gap_with_spin_orbit_eV": 0.42, "least_direct_gap_with_spin_orbit_eV": 0.63, "dimensions_of_bonding": 3, "is_polar": false, "nearest_neighbours_Å": {"Cu–S": 2.22, "Tl–S": 3.24}, "neighbours": {"Tl": "7 S at 3.24 to 3.52 Å, 7 Cu at 3.52 to 3.87 Å and 3 Tl (1 at 3.80 and 2 at 3.81 Å)", "Cu1": "3 S (1 at 2.32 and 2 at 2.34 Å) and 7 Cu at 2.62 to 2.77 Å", "Cu2": "4 S (1 at 2.22, 1 at 2.32 and 2 at 2.81 Å, the nearest two 121° apart), 5 Cu (2 at 2.62, 2 at 2.63 and 1 at 2.67 Å) and 2 Tl at 3.52 Å [CuS₄ tetrahedron, uneven bonds, angles 85 to 121°; 1 more Cu at 3.43 Å]", "Cu3": "3 S (1 at 2.27 and 2 at 2.33 Å) and 6 Cu at 2.65 to 2.77 Å", "S1": "6 Cu (4 at 2.22 to 2.33 and 2 at 2.81 Å) and 3 Tl (2 at 3.36 and 1 at 3.52 Å)", "S2": "4 Cu (1 at 2.27, 1 at 2.32 and 2 at 2.34 Å) and 4 Tl (2 at 3.24 and 2 at 3.29 Å)"}, "lowest_mixture_of_other_formulas": [{"formula": "Tl3Cu8S6", "space_group": "C2/m", "share_of_atoms": 0.944, "formation_energy_eV_per_atom": -0.317, "structure_is_by_analogy": true}, {"formula": "Cu", "share_of_atoms": 0.056}], "energy_above_that_mixture_meV_per_atom": 9}, "measured": ["Measured: formation enthalpy -159.2 kJ/mol (298 K, EMF).", "Measured: formation enthalpy -145.8 kJ/mol, or -0.2519 eV/atom (298 K, EMF)."], "structure": {"cell": {"a": 14.425, "b": 3.808, "c": 8.417, "beta": 110.99}, "sites": [["Tl", "4i", 0.1393, 0, 0.0504], ["Cu", "4i", 0.0584, 0, 0.4046], ["Cu", "4i", 0.3131, 0, 0.5769], ["Cu", "4i", 0.4115, 0, 0.3625], ["S", "4i", 0.1865, 0, 0.6678], ["S", "4i", 0.4757, 0, 0.7681]], "relaxed_in": "r²SCAN", "before_relaxation": {"source": "a calculated one from the Materials Project", "space_group": "C2/m", "cell": {"a": 14.427, "b": 3.811, "c": 8.395, "beta": 111.16}, "sites": [["Tl", "4i", 0.1404, 0, 0.0508], ["Cu", "4i", 0.0585, 0, 0.4035], ["Cu", "4i", 0.3131, 0, 0.5791], ["Cu", "4i", 0.411, 0, 0.3627], ["S", "4i", 0.1863, 0, 0.6685], ["S", "4i", 0.4762, 0, 0.7679]]}}, "notes_on_the_results": {"notes": ["With a gap as narrow as this crystal's, r²SCAN can put the wrong valley lowest, as it does in Ge.", "Through its 7 S, Tl shares faces with 3 Tl, edges with 4 Tl and 8 Cu, and corners with 18 Cu. Through its 3 S, Cu1 shares edges with 2 Tl and 2 Cu, and corners with 7 Tl and 7 Cu (Cu–S–Cu 70 to 109°). Through its 4 S, Cu2 shares edges with 3 Tl and 5 Cu, and corners with 7 Tl and 8 Cu (Cu–S–Cu 85 to 129°). Through its 3 S, Cu3 shares edges with 3 Tl and 1 Cu, and corners with 4 Tl and 11 Cu (Cu–S–Cu 70 to 129°).", "Learned potentials relaxed some other structures of this formula and put them higher, and DFT didn't calculate them, so one may still be lower. The nearest are in space groups P-3m1 and Pbcn, and are estimated to lie about 15 and 40 meV per atom higher.", "The relaxed crystal is itself among the listed phases, one from the Materials Project, and the Materials Project or the COD lists a sample in its space group.", "No moments survive from a start with parallel spins.", "The band gap is indirect, from a point near k = (0.43, 0, −0.53) to a point near k = (0, 0.4, 0). The least direct gap lies at a point near k = (0.55, 0, 0.19). Here k is in the reciprocal axes of the conventional cell."]}, "run_times": {"relaxation_and_ground_state": ["Our DFT code, r²SCAN single point, 2 runs (12 atoms): 10 s (60 k-points) and 17 s (48 k-points, spin-polarised) on 4 vCPUs (AMD EPYC).", "Our DFT code, r²SCAN single point (12 atoms, 240 k-points): 8 s on 16 vCPUs (AMD EPYC).", "Our DFT code, r²SCAN relaxation, 2 runs (12 atoms): 8 s (200 k-points, 2 steps) and 10 s (96 k-points, 7 steps) on 16 vCPUs (AMD EPYC).", "Our DFT code, r²SCAN single point with band energies (12 atoms, 108 k-points, bands at 179 k-points): 12 s on 16 vCPUs (AMD EPYC).", "Our DFT code, r²SCAN single point with band energies, 2 runs (12 atoms, 108 k-points): 17 s (bands at 11 k-points) and 20 s (bands at 30 k-points) on 4 vCPUs (AMD EPYC).", "Our DFT code, r²SCAN+SOC single point with band energies, 2 runs (12 atoms, 60 k-points): 13 s (bands at 14 k-points) and 17 s (with a search for the band edges over many further k-points) on 16 vCPUs (AMD EPYC).", "Together these used 22 vCPU-minutes."]}}